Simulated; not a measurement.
{"formula": "RbK3Cu2As2", "space_group": "Pm", "property": "relaxed structure and formation energy", "method": {"name": "r²SCAN+rVV10", "program": "dft"}, "notes": ["The hull is built from a list of measured and predicted phases of these elements, in the same method. Most of those were relaxed by a learned potential and then loosely by DFT, which in a few left the potential's cell as it was.", "In our tests the cohesive energies of 22 transition metals missed by 0.4 eV per atom on average, and a compound carries its elements' errors in proportion.", "A label such as K1 counts that element's sites, in the structure's order.", "The formation energy is relative to bcc Rb, bcc K, fcc Cu and grey As.", "Our list of phases has no other structure of this formula, so none was compared.", "The gap in r²SCAN+rVV10 is typically 20 to 30% too narrow, by our tests."], "structure": {"cell": {"a": 6.127, "b": 5.839, "c": 6.495, "beta": 106.39}, "sites": [["Rb", "1a", 0, 0, 0], ["K", "1a", 0.3465, 0, 0.6721], ["K", "1b", 0.0732, 0.5, 0.3583], ["K", "1b", 0.731, 0.5, 0.6881], ["Cu", "2c", 0.5415, 0.2514, 0.1822], ["As", "1a", 0.7665, 0, 0.4297], ["As", "1b", 0.3123, 0.5, 0.9354]], "relaxed_in": "r²SCAN+rVV10", "before_relaxation": {"source": "a calculated one from the Open Quantum Materials Database", "space_group": "Pm", "cell": {"a": 6.325, "b": 6.018, "c": 6.423, "beta": 106.93}, "sites": [["Rb", "1a", 0, 0, 0], ["K", "1a", 0.3419, 0, 0.6658], ["K", "1b", 0.0422, 0.5, 0.3597], ["K", "1b", 0.702, 0.5, 0.6919], ["Cu", "2c", 0.5261, 0.2509, 0.18], ["As", "1a", 0.7549, 0, 0.4241], ["As", "1b", 0.2911, 0.5, 0.9394]]}}, "values": {"formation_energy_eV_per_atom": -0.434, "energy_above_hull_meV_per_atom": 4, "cohesive_energy_eV_per_atom": 2.68, "band_gap_eV": 1.3, "gap_is_direct": false, "least_direct_gap_eV": 1.34, "density_g_per_cm3": 3.57, "volume_Å3_per_atom": 27.87, "magnetic_order": "none", "dimensions_of_bonding": 3, "is_polar": true, "nearest_neighbours_Å": {"Cu–As": 2.32, "K–As": 3.37, "K–K": 3.39, "Rb–K": 3.41}, "neighbours": {"Rb": "7 K at 3.41 to 4.28 Å, 4 As (1 at 3.48, 1 at 3.57 and 2 at 3.58 Å) and 4 Cu (2 at 3.51 and 2 at 3.65 Å)", "K1": "4 As (1 at 3.37, 2 at 3.42 and 1 at 3.46 Å), 3 Rb (1 at 3.41, 1 at 3.97 and 1 at 4.28 Å), 4 Cu (2 at 3.51 and 2 at 3.98 Å) and 4 K (2 at 3.68 and 2 at 3.73 Å)", "K2": "5 K at 3.39 to 4.27 Å, 4 Cu (2 at 3.45 and 2 at 3.67 Å), 4 As (1 at 3.46, 2 at 3.57 and 1 at 3.62 Å) and 2 Rb at 3.68 Å", "K3": "4 As (1 at 3.39, 2 at 3.40 and 1 at 3.47 Å), 5 K at 3.39 to 4.27 Å, 4 Cu (2 at 3.48 and 2 at 3.98 Å) and 2 Rb at 3.67 Å", "Cu": "2 As at 2.32 Å (179° apart), 2 Cu at 2.90 and 2.94 Å, 4 K at 3.45 to 3.67 Å and 2 Rb at 3.51 and 3.65 Å", "As1 and As2": "2 Cu at 2.32 Å (78° apart), 6 K at 3.37 to 3.62 Å and 2 Rb at 3.48 to 3.58 Å"}, "lowest_mixture_of_other_formulas": [{"formula": "K2CuAs", "space_group": "Cmcm", "share_of_atoms": 0.5, "formation_energy_eV_per_atom": -0.445, "structure_is_from": "the Materials Project"}, {"formula": "RbKCuAs", "space_group": "P2_1/m", "share_of_atoms": 0.5, "formation_energy_eV_per_atom": -0.431, "structure_is_from": "OQMD"}], "energy_above_that_mixture_meV_per_atom": 4}, "notes_on_the_results": {"notes": ["DFT reaches this structure both by itself and after a learned potential has taken the relaxation's first steps. No distortion of lower symmetry was looked for, except any that an order of spins or orbitals brings, so the crystal may be unstable against one.", "The relaxed crystal is itself among the listed phases, one from OQMD.", "No moments survive from a start with parallel spins.", "The band gap is indirect, from the zone-boundary point k = (0.5, 0, −0.5) to Γ. The least direct gap lies at Γ. Here k is in the reciprocal axes of the conventional cell."], "on_the_method": {"known_error": "On compounds with a large volume per atom in our tests, it missed measured formation enthalpies by 0.06 eV per atom and volumes by 1.7% on average. Its competing phases and elements may have used any of our builds. Put on one zero, their energies agreed within 0.13 meV per atom in nine of ten, but about one magnetic run in fifty ended in another state."}}, "run_times": {"relaxation_and_ground_state": ["The learned potential PET-MAD, first guess at the structure, which DFT may not use (8 atoms): 12 s on 4 vCPUs (AMD EPYC).", "r²SCAN+rVV10 single point, 3 runs (8 atoms): from 15 s (40 k-points, spin-polarised) to 22 s (180 k-points) on 4 vCPUs (AMD EPYC), summing to 52 s.", "r²SCAN+rVV10 relaxation, 2 runs (8 atoms): 11 s (24 k-points, 4 steps) and 18 s (40 k-points, 6 steps) on 4 vCPUs (AMD EPYC).", "r²SCAN+rVV10 single point with band energies (8 atoms, 40 k-points, bands at 111 k-points): 10 s on 16 vCPUs (AMD EPYC).", "r²SCAN+rVV10 single point with band energies (8 atoms, 40 k-points, bands at 10 k-points): 9 s on 4 vCPUs (AMD EPYC).", "Together these used 9.5 vCPU-minutes."]}}